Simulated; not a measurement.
{"formula": "C8H7Cl2N3S", "space_group": "P-1", "property": "relaxed structure and formation energy", "method": {"name": "r²SCAN+rVV10", "program": "dft", "known_error": "On molecular and organic crystals with hydrogen in our tests, none with a Hubbard U, it put 14 formation energies 0.1 eV per atom below their measured enthalpies, and made volumes 5% too small, on average. Its competing phases and elements may have used any of our builds. Put on one zero, their energies agreed within 0.13 meV per atom in nine of ten, but about one magnetic run in fifty ended in another state."}, "notes": ["The hull is built from a list of measured and predicted phases of these elements, in the same method. Most of those were relaxed by a learned potential and then loosely by DFT, which in a few left the potential's cell as it was.", "The formation energy leaves out zero-point energy, which matters with so much hydrogen, and in our tests those of compounds rich in N–H bonds lay 0.06 to 0.19 eV per atom below their measured enthalpies.", "The cohesive energy is relative to free atoms, and not to free molecules.", "An organic compound can lie far above the hull and still keep, since its bonds change only over high barriers.", "The groups are judged by their atoms' distances, and leave out bonds to metals.", "A label such as C1 counts that element's sites, in the structure's order.", "The formation energy is relative to graphite, H₂ molecules, N₂ molecules, orthorhombic S₈ and Cl₂ molecules.", "Our list of phases has no other structure of this formula, so none was compared.", "In a crystal of molecules, the gap in r²SCAN+rVV10 was typically 35 to 45% narrower than by G₀W₀ in our tests."], "values": {"formation_energy_eV_per_atom": -0.045, "energy_above_hull_meV_per_atom": 317, "cohesive_energy_eV_per_atom": 4.72, "band_gap_eV": 2.23, "gap_is_direct": false, "least_direct_gap_eV": 2.34, "density_g_per_cm3": 1.65, "volume_Å3_per_atom": 11.89, "magnetic_order": "none", "covalent_groups_of_non_metals_per_formula_unit": {"C8H7Cl2N3S": 1}, "dimensions_of_bonding": 0, "is_polar": false, "nearest_neighbours_Å": {"H–N": 1.01, "C–H": 1.08, "C–N": 1.29, "C–C": 1.38, "C–S": 1.69, "C–Cl": 1.73}, "neighbours": {"C1": "2 N at 1.33 and 1.35 Å (117° apart) and 1 S at 1.69 Å", "C2": "1 H at 1.09 Å, 1 N at 1.29 Å and 1 C at 1.45 Å (N–C–C 121°)", "C3": "3 C (2 at 1.40 and 1 at 1.45 Å)", "C4, C6 and C7": "1 H at 1.08 Å and 2 C at 1.38 to 1.40 Å (C–C–C 118 to 122°)", "C5 and C8": "2 C at 1.39 to 1.40 Å (122° apart) and 1 Cl at 1.73 to 1.74 Å", "H1 and H2": "1 N at 1.02 to 1.03 Å, facing 1 S at 2.35 to 2.36 Å (N–H···S 158 to 166°)", "H3": "1 N at 1.01 Å, facing 1 Cl at 2.80 Å (N–H···Cl 128°), with 1 N to the side at 2.23 Å (N–H···N 102°)", "H4, H5, H6 and H7": "1 C at 1.08 to 1.09 Å", "N1": "2 H at 1.01 and 1.02 Å (121° apart) and 1 C at 1.33 Å", "N2": "1 H at 1.03 Å, 1 N at 1.35 Å and 1 C at 1.35 Å (N–N–C 120°)", "N3": "1 C at 1.29 Å and 1 N at 1.35 Å (C–N–N 116°)", "S": "1 C at 1.69 Å", "Cl1 and Cl2": "1 C at 1.73 to 1.74 Å"}, "lowest_mixture_of_other_formulas": [{"formula": "NH4Cl", "space_group": "P-43m", "share_of_atoms": 0.5, "formation_energy_eV_per_atom": -0.706, "structure_is_from": "the Materials Project"}, {"formula": "C", "share_of_atoms": 0.381}, {"formula": "N2", "space_group": "P4_2/mnm", "share_of_atoms": 0.059, "formation_energy_eV_per_atom": -0.047, "structure_is_from": "the Materials Project"}, {"formula": "S", "share_of_atoms": 0.036}, {"formula": "S2Cl2", "space_group": "Fdd2", "share_of_atoms": 0.024, "formation_energy_eV_per_atom": -0.269, "structure_is_from": "the Materials Project"}], "energy_above_that_mixture_meV_per_atom": 317}, "measured": ["Measured at 113 K: a = 7.884 Å, b = 8.141 Å, c = 8.310 Å, α = 100.60°, β = 101.29° and γ = 93.55° (Acta Crystallographica E, 2006; COD 2210463). The relaxed volume is 2.4% smaller. In the measured cell, the relaxed fractional coordinates put every atom but H within 0.04 Å of its measured place, and every H within 0.27 Å. A measured place of H is often rough, above all where it was found with X-rays, which hardly see H and put it too near the atom that it is bonded to.", "Measured: volume 12.18 Å³/atom (113 K, diffraction)."], "structure": {"cell": {"a": 7.823, "b": 8.105, "c": 8.277, "alpha": 100.86, "beta": 102.58, "gamma": 94.2}, "sites": [["C", "2i", 0.1031, 0.2412, 0.4085], ["C", "2i", 0.2056, 0.9062, 0.1289], ["C", "2i", 0.2631, 0.8649, 0.9729], ["C", "2i", 0.2838, 0.9868, 0.8764], ["C", "2i", 0.3033, 0.7021, 0.9126], ["C", "2i", 0.3409, 0.9495, 0.7289], ["C", "2i", 0.3609, 0.6607, 0.7644], ["C", "2i", 0.3787, 0.7861, 0.6742], ["H", "2i", 0.0869, 0.4797, 0.3665], ["H", "2i", 0.0974, -0.016, 0.3878], ["H", "2i", 0.1471, 0.332, 0.2096], ["H", "2i", 0.1895, 0.806, 0.1974], ["H", "2i", 0.2527, 0.1134, 0.9195], ["H", "2i", 0.3541, 0.0452, 0.6556], ["H", "2i", 0.3871, 0.5332, 0.7194], ["N", "2i", 0.1232, 0.3638, 0.3259], ["N", "2i", 0.1315, 0.0845, 0.3369], ["N", "2i", 0.1792, 0.0586, 0.1876], ["S", "2i", 0.0536, 0.2729, 0.6002], ["Cl", "2i", 0.2808, 0.5422, 0.023], ["Cl", "2i", 0.4438, 0.7363, 0.4855]], "relaxed_in": "r²SCAN+rVV10", "before_relaxation": {"source": "a measured one from the Crystallography Open Database", "space_group": "P-1", "cell": {"a": 7.884, "b": 8.141, "c": 8.31, "alpha": 100.6, "beta": 101.29, "gamma": 93.55}, "sites": [["C", "2i", 0.1029, 0.2395, 0.4079], ["C", "2i", 0.207, 0.9074, 0.1285], ["C", "2i", 0.2641, 0.8643, 0.9706], ["C", "2i", 0.286, 0.9858, 0.8744], ["C", "2i", 0.3018, 0.7026, 0.9091], ["C", "2i", 0.3423, 0.947, 0.7269], ["C", "2i", 0.3584, 0.66, 0.7613], ["C", "2i", 0.3782, 0.7842, 0.6716], ["H", "2i", 0.091, 0.457, 0.359], ["H", "2i", 0.104, 0.004, 0.368], ["H", "2i", 0.145, 0.333, 0.232], ["H", "2i", 0.1891, 0.8224, 0.1896], ["H", "2i", 0.2614, 0.0974, 0.9123], ["H", "2i", 0.3565, 0.0309, 0.6635], ["H", "2i", 0.3829, 0.5486, 0.7224], ["N", "2i", 0.1243, 0.3616, 0.326], ["N", "2i", 0.1322, 0.0844, 0.3365], ["N", "2i", 0.1809, 0.058, 0.1852], ["S", "2i", 0.0495, 0.2716, 0.5971], ["Cl", "2i", 0.2772, 0.543, 0.0195], ["Cl", "2i", 0.4445, 0.7338, 0.4829]]}}, "notes_on_the_results": {"notes": ["DFT reaches this structure both by itself and after a learned potential has taken the relaxation's first steps. No distortion of lower symmetry was looked for, except any that an order of spins or orbitals brings, so the crystal may be unstable against one.", "The strongest bonds, judged by their lengths, form separate C₈H₇N₃SCl₂ groups, and the shortest contact between those is H–S at 2.35 Å. Between atoms other than H it is C–N at 3.29 Å.", "No moments survive from a start with parallel spins.", "The band gap is indirect, from the zone-boundary point k = (0, 0.5, −0.5) to the zone-boundary point k = (0, 0.5, 0). The least direct gap lies at the zone-boundary point k = (0, 0.5, 0). Here k is in the reciprocal axes of the conventional cell."]}, "run_times": {"relaxation_and_ground_state": ["The learned potential PET-MAD, first guess at the structure, which DFT may not use (42 atoms): 28 s on 4 vCPUs (AMD EPYC).", "r²SCAN+rVV10 single point, 2 runs (42 atoms, spin-polarised): 10 s (18 k-points) and 11 s (3×3×3 k-mesh) on 16 vCPUs (AMD EPYC).", "r²SCAN+rVV10 relaxation, 5 runs (42 atoms): from 8 s (18 k-points, 2 steps) to 57 s (3×3×3 k-mesh, 15 steps) on 16 vCPUs, summing to 2.1 min.", "r²SCAN+rVV10 single point with band energies, 2 runs (42 atoms, 18 k-points): 10 s (bands at 30 k-points) and 34 s (bands at 106 k-points) on 16 vCPUs.", "Together these used 53 vCPU-minutes."]}}